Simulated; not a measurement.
{"formula": "Ba3P6O6N8", "space_group": "P-3", "property": "point defect", "of": {"defect": "interstitial H"}, "method": {"name": "DD-RSH-CAM supercell at one k-point, with the atoms held where r²SCAN left them after a search in PBEsol, and corrected for its size", "program": "VASP 6.6.1, with our DFT code for the band gap and the permittivities, and pydefect 0.10.1 for the correction", "known_error": "Hydrogen's levels were 0.13 eV from measured ones on average in eight semiconductors, though in wide gaps it came out deep where a shallow state is also seen."}, "notes": ["Charges from +1 to −1 were calculated, in a supercell of 69 atoms whose images lie 9.8 Å apart. There, at one mean-value k-point, away from Γ, VASP relaxed eleven defect structures with PBEsol, and then, with r²SCAN, the best at each charge that the defect held. A relaxation stops, often at its first step in the second functional, once it is predicted to gain under 4 meV more in the first or 8 meV in the second, and that gain is counted. One that runs out of steps may have up to 50 meV left. The size correction (after Kumagai and Oba) uses a static permittivity of 9.9 to 11.0 by axis.", "VASP then ran DD-RSH-CAM on four of the defect's structures and on the perfect cell, with the atoms held. Those are the states that were stable in r²SCAN or might become so, and the hybrid hasn't tested any other charge. The valence-band top is the perfect cell's highest level, moved by r²SCAN's step from its k-point to the true top, and the gap of 7.4 eV is DD-RSH-CAM's by our DFT code. DD-RSH-CAM's share of exact exchange falls from 100% at short range to 28% at long range, which is the inverse of the crystal's electronic permittivity, and is half way between at 0.3 Å.", "Only its likeliest places were calculated, so a lower one may have been missed. Only the nearest neighbours are listed, so longer bonds may be left out.", "In our tests on nine oxides of Zn, Cd or main-group metals, DD-RSH-CAM's gap was always wider than the measured one, by 0.7 eV on average. So this gap may be too wide, and levels may lie nearer one edge or both than is given.", "The remaining notes are on the crystal's structure and ground state.", "The gap in r²SCAN is typically 20 to 30% too narrow, by our tests."], "structure": {"cell": {"a": 7.419, "c": 6.333}, "sites": [["Ba", "1a", 0, 0, 0], ["Ba", "2d", "1/3", "2/3", 0.1146], ["P", "6g", 0.1763, 0.4002, 0.6027], ["O", "6g", 0.0772, 0.3679, 0.8211], ["N", "2d", "1/3", "2/3", 0.5724], ["N", "6g", 0.0229, 0.3283, 0.4019]], "relaxed_in": "r²SCAN", "starting_structure": "a measured one from the Crystallography Open Database"}, "values": {"host_band_gap_eV": 7.43, "stable_charges": [1, -1], "transition_levels": [{"charges": "+1/-1", "above_valence_band_eV": 3.7, "below_conduction_band_eV": 3.74}]}, "ground_state": {"method": "r²SCAN", "program": "our DFT code", "energy_above_hull_meV_per_atom": 0, "magnetic_order": "none"}, "notes_on_the_results": {"notes": ["As the Fermi level rises through the gap, the defect's charge goes from +1 to −1. (+1/−1) lies 3.70 eV above the valence-band top and 3.74 eV below the conduction-band bottom. It takes more than one electron at once (negative U), and there the charge 0 lies 1.50 eV higher.", "Counting from the valence-band top, the study from r²SCAN's energies, in HSE06's gap of 6.0 eV, has (+1/−1) at 2.72 eV. That puts (+1/−1) 3.31 eV below HSE06's conduction-band bottom.", "At a charge of +1, it has 1 N at 1.04 Å. At a charge of −1, it has 1 P at 1.42 Å, and one P atom has moved 0.9 Å towards it."]}, "run_times": {"this_property": ["Our DFT code, r²SCAN DFPT permittivity and Born charges with their ground state (23 atoms, 36 k-points, further k-points of its own for the field's response): 14 s on 16 vCPUs (AMD EPYC).", "Our DFT code, RPA@r²SCAN dielectric matrix at one q-point with its ground state (23 atoms, 3 k-points, 1,259 empty bands, 150 eV screening cutoff): 34 s on 16 vCPUs (AMD EPYC).", "Our DFT code, DD-RSH-CAM single point (23 atoms, 18 k-points): 44 s on 16 vCPUs (AMD EPYC).", "Our DFT code, DD-RSH-CAM's screened stand-in single point with band energies (23 atoms, 18 k-points, bands at 2 k-points): 79 s on 16 vCPUs (AMD EPYC).", "Our DFT code, r²SCAN single point (23 atoms, 36 k-points): 11 s on 4 vCPUs (AMD EPYC).", "Our DFT code, HSE06 single point with band energies (23 atoms, 18 k-points, bands at 2 k-points): 61 s on 16 vCPUs (AMD EPYC).", "Our DFT code, r²SCAN single point with band energies (23 atoms, 80 k-points, bands at 4 k-points): 15 s on 4 vCPUs (AMD EPYC).", "Our DFT code, r²SCAN DFPT Γ-point phonons, permittivity and Born charges with their ground state (23 atoms, 36 k-points, further k-points of its own for the field's response): 33 s on 16 vCPUs (AMD EPYC).", "pydefect, finite-size charge corrections, 19 runs: 2 to 5 s each on 4 vCPUs (AMD EPYC), summing to 58 s.", "Its runs, timed or not, include those on the perfect crystal, and the semilocal search for the defect's structures."]}}